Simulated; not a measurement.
{"formula": "ZnSO4", "space_group": "F-43m", "property": "band gap's change with temperature", "method": {"name": "the non-adiabatic theory of Allen, Heine and Cardona, with r²SCAN's electrons and harmonic phonons from displaced atoms in a supercell", "program": "VASP 6.6.1, with our DFT code for the Born charges and the electronic permittivity; phonopy 4.13.0 to test the phonons; and our own scripts for the force constants", "known_error": "In our tests on tetrahedral group IV, III–V and II–VI semiconductors, 12 slopes near 300 K were typically 12% off measurement, mostly too gentle, and 15 zero-point shifts 40% off (most against the values in Miglio et al., arXiv:2011.12765), mostly too large in size, but other crystals may err far more: in LiH the method missed nearly all of the gap's measured fall from 0 to 300 K."}, "notes": ["The remaining notes are on the crystal's structure and ground state.", "A real form can lie above another if it is made at high pressure or temperature. DFT can also misrank two forms, as r²SCAN puts rutile above anatase, and hcp Co above bcc.", "The gap in r²SCAN is typically 20 to 30% too narrow, by our tests."], "structure": {"cell": {"a": 7.789}, "sites": [["Zn", "4a", 0, 0, 0], ["S", "4c", 0.25, 0.25, 0.25], ["O", "16e", 0.1414, 0.1414, 0.1414]], "relaxed_in": "r²SCAN", "starting_structure": "a calculated one from the Materials Project"}, "values": {"slope_at_300_K_meV_per_K": null, "zero_point_shift_meV": null, "shift_at_300_K_meV": null}, "ground_state": {"method": "r²SCAN", "program": "our DFT code", "energy_above_hull_meV_per_atom": 97, "band_gap_eV": 5.27, "magnetic_order": "none"}, "notes_on_the_results": {"notes": ["No shift is given. In r²SCAN it has an imaginary phonon, of 17i meV, away from Γ, so there are no harmonic vibrations to average over. That phonon's wave vector is (1, 0, 0), in the reciprocal axes of the cell that is given. Anharmonicity, which is left out, may still hold a warm crystal in this structure.", "The remaining notes are on the crystal's structure and ground state.", "The crystal lies 97 meV per atom above another structure of this formula, one built by analogy with a form of MgSO₄, in space group Cmcm.", "Another structure of this formula, a measured one (COD 9009831) in space group Pnma, lies 94 meV per atom below the crystal."]}, "run_times": {"this_property": ["Our DFT code, r²SCAN single point (6 atoms, 4×4×4 k-mesh): 5 s on 4 vCPUs (AMD EPYC).", "Our DFT code, r²SCAN DFPT permittivity and Born charges with their ground state (6 atoms, 4×4×4 k-mesh, further k-points of its own for the field's response): 6 s on 4 vCPUs (AMD EPYC 9R45).", "The learned potential PET-OMAD, relaxation, and quasi-harmonic phonons in supercells (6-atom unit cell): 50 s on 4 vCPUs (AMD EPYC).", "The learned potential PET-MAD, relaxation, and quasi-harmonic phonons in supercells (6-atom unit cell): 41 s on 4 vCPUs (Intel Xeon)."]}}